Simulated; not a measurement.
{"formula": "Ag2GeS3", "space_group": "P2_1/c", "property": "refractive index and optical absorption", "method": {"name": "r²SCAN by independent particles, moved to HSE06's gap, without excitons, local fields, phonons or spin–orbit coupling", "program": "dft", "known_error": "In our tests on 54 crystals with direct gaps over 1.2 eV, it missed the refractive index measured below the gap by 3% on average, while Abbe numbers were about a quarter too high, and absorption near the edge was often only half the measured."}, "notes": ["The onsets share the error of HSE06's gap. In our tests on 80 compounds of Cu or Ag, HSE06 missed the measured gap by 0.35 eV on average, and was usually too narrow.", "The remaining notes are on the crystal's structure and ground state.", "r²SCAN puts Cu's and Ag's filled d levels too high, so such a compound's gap is typically 0.6 to 1.1 eV too narrow, and can close."], "caution": "The crystal's structure or ground state is in some doubt; see the notes after the results.", "structure": {"cell": {"a": 6.706, "b": 6.72, "c": 13.429, "beta": 118.11}, "sites": [["Ag", "4e", 0.0181, 0.1202, 0.3851], ["Ag", "4e", 0.2638, 0.5262, 0.7518], ["Ge", "4e", 0.3361, 0.6601, 0.4976], ["S", "4e", 0.0454, 0.7429, 0.8408], ["S", "4e", 0.3453, 0.1762, 0.0226], ["S", "4e", 0.3818, 0.6957, 0.1525]], "relaxed_in": "r²SCAN", "starting_structure": "a guess, made by putting other elements into another crystal's structure, and relaxing or resizing it with learned potentials"}, "values": {"refractive_index_at_long_wavelengths": 2.49, "electronic_permittivity": 6.19, "refractive_index_at_589_nm": 2.7, "refractive_index_at_589_nm_by_polarisation": {"at 6° from c": 2.64, "along b": 2.72, "nearly perpendicular to the bc plane": 2.74}, "birefringence_at_long_wavelengths": 0.063, "birefringence_at_589_nm": 0.096, "abbe_number": null, "onset_of_direct_absorption_at_1_per_μm_eV": 2.29, "onset_above_band_gap_eV": 0.26, "onset_of_direct_absorption_at_10_per_μm_eV": 3.28, "direct_absorption_at_589_nm_per_μm": 0, "efficiency_of_an_ideal_solar_cell_0.5_μm_thick_by_direct_absorption_percent": 14.1}, "ground_state": {"method": "r²SCAN", "program": "dft", "energy_above_hull_meV_per_atom": 11, "magnetic_order": "none"}, "notes_on_the_results": {"notes": ["Every transition is moved up by 0.69 eV, which makes the least direct gap 2.22 eV, as in HSE06. The band gap in HSE06 is 2.02 eV, and without phonons nothing is absorbed between the two.", "The transition across r²SCAN's least direct gap, at Γ, is allowed: its Kane energy 2|p|²/m is 1.45 eV, as a mean over polarisations. That is summed over the 2 transitions within about 0.03 eV of the lowest. Another strong transition lies only 0.04 eV higher, and isn't counted.", "Some polarisation reaches 1 per μm at 2.26 eV, and at 2.56 eV all of them do, a spread of 0.31 eV. The first polarisation lies along b and the last at 18° from c, 90° apart.", "Up to 9 eV, the mean ε₂, smoothed, has a peak of 7.3 at 8.2 eV.", "The mean index rises by 0.1992 from 656 to 486 nm, for an Abbe number of 8.6, which doesn't count, since the crystal absorbs at or near those wavelengths.", "Sunlight (AM1.5G) offers 14.1 mA/cm² above the band gap of 2.02 eV, of which a film 500 nm thick on a mirror, with no reflection at its front, absorbs 9.0 by direct transitions. With only the radiative loss of a perfect absorber with that gap, a film's efficiency would be 14.1%.", "The remaining notes are on the crystal's structure and ground state.", "The crystal lies 11 meV per atom above another structure of this formula, one from our own calculations in space group Cc.", "Another structure of this formula, one from the Materials Project in space group Cmc2_1, lies 6 meV per atom below the crystal."]}, "run_times": {"this_property": ["HSE06 single point with band energies (24 atoms, 36 k-points, bands at 8 k-points): 67 s on 32 vCPUs (AMD EPYC).", "r²SCAN single point with independent-particle optics, 2 runs (24 atoms, 36 k-points): 42 s (1 k-point for the optics, 40 empty bands) and 23 min (100 empty bands) on 4 vCPUs (AMD EPYC).", "Together these used 2.2 vCPU-hours."]}}